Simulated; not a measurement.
{"material": "amorphous SiO₂/largely crystalline HfO₂ with an oxide layer of 75% Sr and 25% La", "family": "dipole layers between amorphous silica and largely crystalline hafnia", "design": {"dopant": "La", "codopant": "Sr", "share": 75}, "added_cations_1e14_per_cm2": {"La": 1.81, "Sr": 5.44}, "method": "Learned potentials made this structure. NEP89 quenched the two films, and PET-MAD relaxed them, and then, with every mass set to 25 u, melted the middle of the stack at 5000 K, held it at 3200 K for 4.5 ps, cooled it to 1400 K in 9 ps and then to 100 K, and relaxed it. r²SCAN at 500 eV (PAW, Γ point, dipole correction) then relaxed it for up to 12 steps, towards 0.12 eV/Å. Atoms tagged 0 stayed where the potentials put them, and those tagged 2 moved as one body. The undoped stacks' and crystalline oxides' values were calculated beforehand in the DFT code, with the same PAW files. A threshold shift is the vacuum step of a blank, which is the same stack with a layer of HfO₂, less this stack's.", "check_against_measurements": "This method missed its check: for six elements, differences between mean shifts were 0.32 V off, where 0.25 was allowed and predicting no change gives 0.44. That supports a large change's direction, and not its size. The other quantities are unchecked. Measured with Sr alone, in other stacks: the most negative of five caps of unknown dose (Kirsch et al., Applied Physics Letters, 2008), whose shifts were 0.25 to 0.6 V in size (Sivasubramani et al., VLSI Symposium 2007).", "limits": "There is no silicon channel, gate metal or fixed charge, and the layer was put at the interface by hand. The potentials have no explicit long-range electrostatics. PET-MAD's energies favour large dipoles more than r²SCAN's do, so it probably exaggerates differences between layers. The slab's free faces can set its gap. The melt's height is fixed by an assumed volume for each oxide, which the added thickness mostly repeats.", "note": "This is one small glass. Its step scatters from glass to glass by 0.6 to 1.2 V, depending on the layer, so only the mean of many is a prediction. A state's shares are as the DFT code divides it among the atoms, and another division would give other shares.", "zero_of_the_shifts": "The blank only adds HfO₂ to HfO₂, which should shift nothing, yet its vacuum step lies 0.26 ± 0.05 V from that of the stack with no layer, for an unknown cause. So the zero of these shifts is unsure by about that much, and those from the blank were mostly more negative than the measured ones.", "threshold_shift_of_all_cells_V": {"mean": -1.017, "standard_error": 0.077, "cells": 128, "mean_from_the_stack_with_no_layer": -0.752}, "r2SCAN": {"vacuum_step_hafnia_less_silica_eV": -0.211, "slab_gap_eV": 4.123, "highest_filled_state_shares": {"Si": 0.0, "O": 0.95, "Hf": 0.04, "Sr": 0.0, "La": 0.0}, "lowest_empty_state_shares": {"Si": 0.12, "O": 0.67, "Hf": 0.06, "Sr": 0.13, "La": 0.01}, "threshold_shift_V": -1.483, "largest_force_left_eV_per_angstrom": 0.788, "dopants": {"La": {"effective_coordination_number": 6.29, "oxygen_bond_angstrom": 2.459, "share_of_its_oxygens_on_Si": 0.31, "share_of_its_oxygens_on_Hf": 0.69}, "Sr": {"effective_coordination_number": 5.15, "oxygen_bond_angstrom": 2.517, "share_of_its_oxygens_on_Si": 0.6, "share_of_its_oxygens_on_Hf": 0.4}}, "Si_O_Si_bridges": 42, "oxygens_on_one_Si": 12, "O_O_bonds": 0}, "structure_from_the_learned_potentials": {"cell_angstrom": [10.5, 10.5, 29.0], "elements": "Si O O O O O Si O O O O O Si Si O Si O O O Si O O O Si O Si Si Si O O Si Si O Si Si Si O O O Si Si O Si O O Si O O O O O Si O Si O O O O Si O Si O Si O O O O O O O O O O O O O O O Hf Hf O O O O O Hf Hf Hf Hf O O O O O O O Hf O Hf Hf O Hf O Hf Hf O O O O O Hf O O O O O O Hf O O O Hf O O Hf Hf O Hf O O Hf O Hf Hf O Hf O O O O O O Hf Hf O O Sr O O La Sr O O Sr La Sr Sr O O O Sr", "tags": "11011111001111111000010010000111011000100000100000101010101000101110011111122212122121211121221121222221222111211212211212111112221221221112221111111111111111111", "positions_angstrom": [[0.716, 1.86, 11.426], [8.886, 6.108, 13.727], [5.498, 1.942, 7.667], [4.988, 7.801, 11.787], [8.937, 4.869, 11.433], [3.3, 7.605, 9.994], [2.298, 6.586, 9.29], [1.452, 3.273, 11.69], [8.62, 5.064, 6.567], [3.021, 6.167, 7.873], [1.898, 0.748, 11.238], [7.817, 4.852, 16.121], [3.512, 8.421, 11.373], [5.421, 2.276, 13.211], [7.009, 9.358, 11.949], [6.996, 9.955, 13.547], [7.087, 6.81, 11.012], [2.45, 4.68, 5.664], [6.457, 4.384, 7.896], [3.416, 8.642, 6.128], [3.221, 0.674, 7.307], [8.462, 5.918, 8.975], [1.993, 8.897, 6.924], [6.089, 3.212, 6.844], [9.639, 7.138, 11.298], [8.752, 9.887, 7.189], [2.376, 6.126, 6.358], [6.188, 8.374, 7.679], [5.011, 3.895, 5.841], [3.878, 1.718, 9.785], [1.991, 4.804, 11.782], [3.508, 0.9, 11.127], [9.232, 0.253, 5.89], [8.503, 6.19, 10.527], [9.778, 5.914, 12.461], [0.744, 7.982, 7.45], [3.233, 3.182, 7.66], [9.786, 8.64, 7.362], [0.962, 7.472, 8.965], [7.53, 5.58, 7.683], [8.826, 3.444, 6.468], [0.48, 1.343, 7.507], [0.002, 1.269, 5.947], [3.533, 9.895, 5.098], [1.884, 5.358, 10.24], [3.462, 3.5, 6.06], [7.404, 2.807, 5.997], [4.726, 8.61, 7.061], [8.807, 0.345, 8.508], [3.287, 2.171, 5.153], [6.211, 8.579, 9.344], [3.953, 1.818, 8.208], [0.968, 4.85, 19.286], [2.821, 0.724, 5.7], [8.991, 3.278, 18.048], [9.991, 2.781, 5.54], [6.274, 3.372, 12.438], [9.069, 2.975, 8.01], [6.317, 8.276, 10.952], [6.768, 6.92, 7.261], [9.789, 1.638, 8.567], [0.836, 6.633, 6.52], [9.075, 3.897, 16.477], [7.237, 9.408, 7.015], [0.815, 5.556, 12.719], [10.34, 1.91, 10.046], [5.862, 9.348, 14.56], [3.229, 7.18, 5.447], [1.272, 0.677, 5.186], [8.477, 9.843, 14.115], [4.952, 2.78, 14.67], [4.042, 9.904, 10.938], [10.395, 4.926, 16.462], [9.135, 5.313, 20.279], [3.866, 0.228, 18.165], [10.096, 5.304, 23.853], [2.039, 5.31, 23.892], [7.607, 3.562, 22.084], [2.394, 1.661, 18.538], [0.891, 0.054, 23.473], [6.508, 10.469, 18.196], [10.133, 3.553, 21.896], [2.04, 8.803, 23.893], [3.388, 8.854, 16.204], [4.84, 5.316, 23.834], [10.433, 10.399, 19.744], [3.471, 8.808, 22.358], [10.036, 3.548, 19.832], [1.758, 4.649, 17.337], [6.271, 8.544, 19.834], [4.842, 1.815, 23.836], [3.705, 8.804, 20.064], [10.133, 7.056, 21.896], [4.882, 7.06, 21.876], [1.334, 10.392, 18.038], [5.956, 5.127, 19.041], [8.724, 5.311, 22.38], [0.301, 8.426, 14.977], [8.723, 1.811, 22.38], [0.891, 7.056, 23.475], [7.609, 7.063, 22.085], [6.132, 0.064, 23.468], [4.84, 8.813, 23.832], [2.617, 8.662, 18.206], [0.892, 3.555, 23.475], [2.353, 0.056, 22.075], [4.88, 3.559, 21.88], [5.224, 6.476, 14.999], [3.591, 3.455, 18.204], [3.756, 5.333, 20.308], [6.133, 3.562, 23.467], [0.865, 1.806, 19.825], [1.006, 8.66, 19.824], [7.28, 5.313, 23.897], [1.583, 6.936, 17.986], [2.355, 3.559, 22.078], [10.096, 8.812, 23.852], [7.824, 8.861, 18.598], [6.129, 1.895, 19.893], [2.042, 1.805, 23.892], [9.057, 0.071, 18.144], [6.133, 7.063, 23.465], [6.36, 2.544, 17.241], [4.462, 7.363, 17.932], [5.254, 8.044, 16.067], [5.077, 6.836, 19.734], [9.285, 7.409, 18.247], [3.472, 1.808, 22.361], [7.283, 1.815, 23.902], [7.605, 0.065, 22.086], [4.849, 3.592, 19.776], [7.28, 8.814, 23.898], [3.471, 5.31, 22.36], [5.088, 10.486, 19.75], [2.352, 7.058, 22.073], [8.723, 8.814, 22.379], [8.946, 9.013, 20.296], [1.415, 2.643, 17.103], [3.641, 1.753, 20.255], [4.88, 0.061, 21.879], [10.1, 1.805, 23.849], [10.131, 0.052, 21.893], [0.096, 6.824, 19.593], [7.59, 1.706, 18.525], [6.551, 1.052, 13.456], [7.119, 8.08, 16.848], [10.394, 0.472, 15.991], [4.157, 1.618, 12.403], [10.302, 1.332, 12.615], [9.154, 7.105, 15.838], [10.476, 9.29, 12.716], [3.042, 5.196, 16.045], [2.368, 8.366, 12.45], [2.353, 7.043, 14.566], [5.357, 4.495, 16.445], [5.601, 5.596, 12.786], [5.113, 0.822, 16.093], [8.84, 1.818, 20.243], [3.334, 5.147, 12.505], [9.226, 2.606, 15.525], [8.508, 2.804, 13.258]]}, "structure_after_r2SCAN": {"cell_angstrom": [10.5, 10.5, 29.0], "elements": "Si O O O O O Si O O O O O Si Si O Si O O O Si O O O Si O Si Si Si O O Si Si O Si Si Si O O O Si Si O Si O O Si O O O O O Si O Si O O O O Si O Si O Si O O O O O O O O O O O O O O O Hf Hf O O O O O Hf Hf Hf Hf O O O O O O O Hf O Hf Hf O Hf O Hf Hf O O O O O Hf O O O O O O Hf O O O Hf O O Hf Hf O Hf O O Hf O Hf Hf O Hf O O O O O O Hf Hf O O Sr O O La Sr O O Sr La Sr Sr O O O Sr", "tags": "11011111001111111000010010000111011000100000100000101010101000101110011111122212122121211121221121222221222111211212211212111112221221221112221111111111111111111", "positions_angstrom": [[0.764, 1.677, 11.367], [8.774, 5.23, 13.606], [5.498, 1.942, 7.667], [5.029, 7.654, 11.782], [8.97, 4.615, 11.152], [3.315, 7.424, 10.036], [2.262, 6.514, 9.282], [1.632, 3.032, 11.516], [8.62, 5.064, 6.567], [3.021, 6.167, 7.873], [1.883, 0.528, 11.049], [7.683, 4.28, 16.039], [3.556, 8.28, 11.382], [5.398, 1.966, 13.164], [7.129, 9.095, 11.906], [7.056, 9.688, 13.5], [7.055, 6.592, 10.9], [2.45, 4.68, 5.664], [6.457, 4.384, 7.896], [3.416, 8.642, 6.128], [3.221, 0.674, 7.307], [8.536, 5.987, 8.894], [1.993, 8.897, 6.924], [6.089, 3.212, 6.844], [9.558, 6.89, 11.443], [8.752, 9.887, 7.189], [2.376, 6.126, 6.358], [6.188, 8.374, 7.679], [5.011, 3.895, 5.841], [3.913, 1.631, 9.778], [1.992, 4.599, 11.623], [3.492, 0.724, 11.056], [9.232, 0.253, 5.89], [8.514, 6.03, 10.47], [9.729, 5.492, 12.392], [0.744, 7.982, 7.45], [3.233, 3.182, 7.66], [9.786, 8.64, 7.362], [0.969, 7.472, 8.97], [7.53, 5.58, 7.683], [8.826, 3.444, 6.468], [0.48, 1.343, 7.507], [0.002, 1.269, 5.947], [3.533, 9.895, 5.098], [1.781, 5.228, 10.118], [3.462, 3.5, 6.06], [7.404, 2.807, 5.997], [4.726, 8.61, 7.061], [8.807, 0.345, 8.508], [3.287, 2.171, 5.153], [6.226, 8.508, 9.337], [3.953, 1.818, 8.208], [0.947, 4.234, 19.062], [2.821, 0.724, 5.7], [8.859, 2.682, 17.945], [9.991, 2.781, 5.54], [6.216, 3.057, 12.348], [9.069, 2.975, 8.01], [6.342, 8.091, 10.917], [6.768, 6.92, 7.261], [9.789, 1.638, 8.567], [0.836, 6.633, 6.52], [8.92, 3.311, 16.403], [7.237, 9.408, 7.015], [0.782, 5.196, 12.601], [10.302, 1.851, 10.057], [5.944, 9.013, 14.49], [3.229, 7.18, 5.447], [1.272, 0.677, 5.186], [8.549, 9.672, 14.034], [5.012, 2.417, 14.66], [4.072, 9.744, 10.86], [10.281, 4.253, 16.323], [9.142, 4.675, 20.062], [3.83, -0.403, 17.966], [10.118, 4.638, 23.626], [2.061, 4.644, 23.665], [7.629, 2.895, 21.857], [2.365, 1.048, 18.326], [0.913, -0.612, 23.246], [6.475, 9.916, 17.934], [10.156, 2.887, 21.669], [2.062, 8.137, 23.666], [3.331, 8.325, 16.011], [4.863, 4.65, 23.607], [10.42, 9.767, 19.539], [3.494, 8.142, 22.131], [10.057, 2.925, 19.638], [1.716, 4.005, 17.12], [6.246, 7.953, 19.579], [4.864, 1.149, 23.609], [3.685, 8.145, 19.84], [10.155, 6.389, 21.669], [4.904, 6.394, 21.649], [1.294, 9.77, 17.837], [5.99, 4.585, 18.857], [8.746, 4.645, 22.153], [0.142, 7.629, 14.568], [8.746, 1.145, 22.153], [0.914, 6.39, 23.248], [7.631, 6.397, 21.858], [6.154, -0.602, 23.241], [4.863, 8.147, 23.605], [2.567, 8.043, 18.015], [0.915, 2.889, 23.248], [2.375, -0.61, 21.848], [4.903, 2.893, 21.653], [5.176, 6.083, 14.797], [3.439, 2.91, 18.006], [3.796, 4.646, 20.067], [6.156, 2.896, 23.24], [0.87, 1.185, 19.616], [1.004, 8.026, 19.604], [7.303, 4.647, 23.67], [1.537, 6.32, 17.745], [2.378, 2.893, 21.851], [10.118, 8.146, 23.625], [7.812, 8.26, 18.371], [6.199, 1.111, 19.949], [2.065, 1.139, 23.665], [9.021, -0.527, 17.967], [6.156, 6.397, 23.238], [5.963, 2.189, 17.687], [4.47, 6.713, 17.667], [5.23, 7.617, 15.897], [5.038, 6.195, 19.53], [9.254, 6.783, 18.038], [3.495, 1.142, 22.134], [7.306, 1.149, 23.675], [7.627, -0.601, 21.859], [4.935, 2.883, 19.452], [7.303, 8.148, 23.671], [3.494, 4.644, 22.133], [5.072, 9.826, 19.548], [2.375, 6.392, 21.846], [8.745, 8.148, 22.152], [8.956, 8.346, 20.062], [1.344, 1.979, 16.847], [3.669, 1.132, 19.992], [4.902, -0.605, 21.652], [10.123, 1.139, 23.622], [10.154, -0.614, 21.666], [0.062, 6.199, 19.389], [7.531, 1.099, 18.486], [6.511, 0.734, 13.345], [7.119, 7.483, 16.629], [10.302, 0.074, 15.866], [4.073, 1.373, 12.402], [10.409, 1.184, 12.606], [9.115, 6.423, 15.683], [10.502, 9.002, 12.611], [2.946, 4.642, 15.815], [2.414, 8.24, 12.455], [2.356, 6.567, 14.383], [5.251, 4.171, 16.382], [5.62, 5.299, 12.602], [5.071, 0.439, 16.032], [8.884, 1.145, 20.037], [3.326, 5.032, 12.315], [8.933, 1.997, 15.473], [8.467, 2.516, 13.198]]}, "run_times": ["melt and quench of 2 cells with the learned potential PET-MAD, 64 runs (161 atoms): 2,054 to 5,359 s each on 4 vCPUs (AMD EPYC, Intel Xeon).", "r²SCAN relaxation, 128 runs (161 atoms): 134 to 1,491 s each on 16 vCPUs (AMD EPYC, Intel Xeon).", "HSE06 single point, 4 runs (161 atoms): 350 to 534 s each on 16 vCPUs (AMD EPYC)."]}